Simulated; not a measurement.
{"formula": "CuAgAuZn", "space_group": "I-4m2", "property": "electric field gradients and quadrupole couplings", "method": {"name": "r²SCAN", "program": "dft", "known_error": "These runs use's own PAW data, which differ from the ground state's."}, "notes": ["The gradients are for atoms at rest. Vzz is the tensor's principal value of largest size. A coupling is the size of eQVzz/h, for the isotope's tabulated quadrupole moment Q (Stone, IAEA, INDC(NDS)-0833, 2021).", "Spin–orbit coupling is left out, which can move the gradients at and beside Au. In our tests it moved some heavy elements' by next to nothing, and Bi's in Bi₂Se₃ by over half."], "caution": "Some of these results are doubtful; see the notes after them.", "values": {"sites": {"Cu": {"Vzz_1e21_V_per_m2": -0.68, "asymmetry": 0.0, "isotope": "63Cu", "quadrupole_coupling_size_MHz": 3.63, "highest_NQR_line_MHz": 1.81}, "Ag": {"Vzz_1e21_V_per_m2": 3.57, "asymmetry": 0.0}, "Au": {"Vzz_1e21_V_per_m2": 3.01, "asymmetry": 0.0, "Vzz_axis": "along c", "isotope": "197Au", "quadrupole_coupling_size_MHz": 39.8, "highest_NQR_line_MHz": 19.9}, "Zn": {"Vzz_1e21_V_per_m2": -0.17, "asymmetry": 0.0, "isotope": "67Zn", "quadrupole_coupling_size_MHz": 0.49, "highest_NQR_line_MHz": 0.147}}}, "structure": {"cell": {"a": 4.135, "c": 6.998}, "sites": [["Cu", "2a", 0, 0, 0], ["Ag", "2c", 0, 0.5, 0.25], ["Au", "2d", 0, 0.5, 0.75], ["Zn", "2b", 0, 0, 0.5]], "relaxed_in": "r²SCAN", "starting_structure": "a calculated one from the Alexandria database"}, "ground_state": {"method": "r²SCAN", "program": "dft", "energy_above_hull_meV_per_atom": 39, "magnetic_order": "none"}, "notes_on_the_results": {"notes": ["By Löwdin's projections in the DFT code, Au's d orbitals hold 9.77 electrons, and dxy + dx²−y² − (dxz + dyz)/2 − dz² is 0.00, with z along the axis of Vzz. These counts move charge from anions to cations, so they compare only between sites with like neighbours, and to about 0.03 electron. A positive imbalance makes Vzz more positive, but uneven p orbitals, which aren't counted, often outweigh it.", "The gradient at Au is less sure than the known error says. Those of linear gold(I) were 11 to 38% too small, and those of square-planar gold(III) up to 1.9 mm/s off, most of all where the measured one is near zero.", "At Cu, Ag and Zn, a coarser mesh of k-points may change the gradient by up to a quarter, or by 0.04 × 10²¹ V/m² where it is small."]}, "run_times": {"this_property": ["r²SCAN single point with electric field gradients (4 atoms, 18,000 k-points): 2.4 min on 4 vCPUs (Intel Xeon).", "r²SCAN single point with electric field gradients on a coarser k-mesh as a check (4 atoms, 6,400 k-points): 25 s on 4 vCPUs (Intel Xeon).", "r²SCAN single point (4 atoms, 3,456 k-points): 27 s on 4 vCPUs (AMD EPYC).", "Together these used 13 vCPU-minutes."]}}